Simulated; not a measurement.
{"formula": "BaSn2F11", "space_group": "Cmmm", "property": "refractive index and optical absorption", "method": {"name": "r²SCAN by independent particles, moved to HSE06's gap, without excitons, local fields, phonons or spin–orbit coupling", "program": "dft", "known_error": "We have no test on magnets, and in our tests on 54 other crystals with direct gaps over 1.2 eV, it missed the refractive index measured below the gap by 3% on average."}, "notes": ["In a magnet one shift for all transitions is crude, and those within an ion's own shell, which colour many such crystals, are missing.", "The onsets share the error of HSE06's gap. We have no test on such magnets, and in our tests on 44 magnetic insulators of 3d metals HSE06 missed the measured gap by 0.7 eV on average.", "Coordinates of k are in the reciprocal axes of the conventional cell.", "The remaining notes are on the crystal's structure and ground state.", "Where the moments lie on non-metals, the gap in r²SCAN can be far narrower than a hybrid functional's.", "r²SCAN can choose the wrong magnetic order, or give one to a crystal that really has none."], "caution": "The crystal's structure or ground state is in some doubt; see the notes after the results.", "values": {"refractive_index_at_long_wavelengths": 1.38, "electronic_permittivity": 1.9, "refractive_index_at_589_nm": 1.39, "refractive_index_at_589_nm_by_polarisation": {"along a": 1.37, "along b": 1.42, "along c": 1.38}, "birefringence_at_long_wavelengths": 0.049, "birefringence_at_589_nm": 0.055, "abbe_number": 66, "onset_of_direct_absorption_at_1_per_μm_eV": 4.95, "onset_above_band_gap_eV": 0.54, "onset_of_direct_absorption_at_10_per_μm_eV": 6.18, "direct_absorption_at_589_nm_per_μm": 0, "efficiency_of_an_ideal_solar_cell_0.5_μm_thick_by_direct_absorption_percent": 0.0}, "structure": {"cell": {"a": 7.845, "b": 11.577, "c": 5.826}, "sites": [["Ba", "2a", 0, 0, 0], ["Sn", "4f", 0.25, 0.25, 0.5], ["F", "2c", 0.5, 0, 0.5], ["F", "4j", 0, 0.3054, 0.5], ["F", "16r", 0.1906, 0.1382, 0.2654]], "relaxed_in": "r²SCAN", "starting_structure": "a calculated one from the Alexandria database"}, "ground_state": {"method": "r²SCAN", "program": "dft", "energy_above_hull_meV_per_atom": 51, "magnetic_order": "ferromagnetic", "kind_of_order_is_decided_in_this_method": false}, "notes_on_the_results": {"notes": ["Every transition is moved up by 2.04 eV, which makes the least direct gap 4.41 eV, as in HSE06. That is also its band gap.", "The transition across r²SCAN's least direct gap, at the zone-boundary point k = (0, 1, 0), is forbidden or nearly so: its Kane energy 2|p|²/m is under 0.01 eV. No transition at that point up to 3.0 eV higher has a mean Kane energy of 1 eV.", "Direct absorption that is under 1 per μm, but can still matter in a thick piece, begins at the least direct gap of 4.41 eV.", "Some polarisation reaches 1 per μm at 4.70 eV, and at 4.96 eV all of them do, a spread of 0.26 eV. By axis, it is first reached at 4.96 eV along a, 4.70 eV along b and 4.85 eV along c. In between, the strongest absorption falls back to 0.21 per μm, at 4.82 eV.", "Up to 11 eV, the mean ε₂, smoothed by 0.1 eV, has peaks of 0.24 at 5.8 eV, 0.36 at 6.2 eV, 0.87 at 9.1 eV and 0.96 at 10.4 eV.", "The remaining notes are on the crystal's structure and ground state.", "The crystal's relaxation moved far from the starting structure.", "The crystal's relaxation began in space group Ibam with 28 atoms in the primitive cell, and ended within 0.03 Å of the higher symmetry of space group Cmmm.", "The magnetic order is undecided, since the lowest states are too close to rank with confidence."]}, "run_times": {"this_property": ["HSE06 single point with band energies (14 atoms, 36 k-points, bands at 5 k-points, spin-polarised): 25 s on 16 vCPUs (AMD EPYC).", "r²SCAN single point with independent-particle optics (14 atoms, 160 k-points, 80-point k-mesh for the optics, 115 bands, k·p interpolation between the k-points, spin-polarised): 35 s on 16 vCPUs (AMD EPYC).", "r²SCAN single point with independent-particle optics (14 atoms, 160 k-points, 1 k-point for the optics, 28 empty bands, spin-polarised): 24 s on 16 vCPUs (AMD EPYC).", "Together these used 22 vCPU-minutes."]}}